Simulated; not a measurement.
{"formula": "Hg3As2Br2", "space_group": "P-1", "property": "relaxed structure and formation energy", "method": {"name": "r²SCAN+rVV10", "program": "dft", "known_error": "On crystals of molecules or chains in our tests, it missed measured formation enthalpies by 0.07 eV per atom and volumes by 3% on average. Its competing phases and elements may have used any of our builds. Put on one zero, their energies agreed within 0.13 meV per atom in nine of ten, but about one magnetic run in fifty ended in another state."}, "notes": ["The values with spin–orbit coupling rest on a further run, with no atom moved. All the others leave it out.", "The hull is built from a list of measured and predicted phases of these elements, in the same method. Most of those were relaxed by a learned potential and then loosely by DFT, which in a few left the potential's cell as it was.", "A label such as Hg1 counts that element's sites, in the structure's order.", "Our list of phases has no other structure of this formula, so none was compared.", "Without spin–orbit coupling, a narrow gap in r²SCAN+rVV10 of a compound of Sb, Te, Hg or Tl can be too wide as well as too narrow."], "caution": "Some of these results are doubtful; see the notes after them.", "structure": {"cell": {"a": 4.299, "b": 6.108, "c": 8.595, "alpha": 121.47, "beta": 86.99, "gamma": 92.7}, "sites": [["Hg", "1a", 0, 0, 0], ["Hg", "2i", 0.2033, 0.6496, 0.3551], ["As", "2i", 0.1691, 0.5461, -0.0997], ["Br", "2i", 0.5123, 0.8619, 0.6519]], "relaxed_in": "r²SCAN+rVV10", "before_relaxation": {"source": "a calculated one from the Alexandria database", "space_group": "P-1", "cell": {"a": 5.86, "b": 5.951, "c": 8.445, "alpha": 104.3, "beta": 93.35, "gamma": 114.1}, "sites": [["Hg", "1a", 0, 0, 0], ["Hg", "2i", 0.2846, 0.6059, 0.3244], ["As", "2i", 0.2088, 0.4819, 0.0103], ["Br", "2i", 0.368, 0.7453, 0.6444]]}}, "values": {"formation_energy_eV_per_atom": -0.284, "energy_above_hull_meV_per_atom": 26, "cohesive_energy_eV_per_atom": 1.9, "band_gap_eV": 1.02, "gap_is_direct": false, "least_direct_gap_eV": 1.54, "density_g_per_cm3": 7.88, "volume_Å3_per_atom": 27.45, "magnetic_order": "none", "formation_energy_with_spin_orbit_eV_per_atom": -0.284, "band_gap_with_spin_orbit_eV": 1.03, "least_direct_gap_with_spin_orbit_eV": 1.55, "dimensions_of_bonding": 1, "is_polar": false, "nearest_neighbours_Å": {"As–As": 2.46, "Hg–As": 2.5, "Hg–Br": 2.59}, "neighbours": {"Hg1": "2 As at 2.57 Å (180° apart) and 4 Br (2 at 3.37 and 2 at 3.45 Å)", "Hg2": "2 As at 2.50 and 3.24 Å and 3 Br (1 at 2.59, 1 at 3.20 and 1 at 3.38 Å) [1 more Br at 3.62 Å]", "As": "1 As at 2.46 Å and 3 Hg (1 at 2.50, 1 at 2.57 and 1 at 3.24 Å)", "Br": "5 Hg (1 at 2.59 and 4 at 3.20 to 3.45 Å)"}, "shortest_distances_of_other_pairs_Å": {"Hg–Hg": 3.62}, "lowest_mixture_of_other_formulas": [{"formula": "Hg15As8Br12", "space_group": "P2_1/c", "share_of_atoms": 0.714, "formation_energy_eV_per_atom": -0.362, "structure_is_by_analogy": true}, {"formula": "Hg2As3Br", "space_group": "C2/c", "share_of_atoms": 0.245, "formation_energy_eV_per_atom": -0.208, "structure_is_from": "the Materials Project"}, {"formula": "Hg", "share_of_atoms": 0.041}], "energy_above_that_mixture_meV_per_atom": 26}, "notes_on_the_results": {"notes": ["DFT reaches this structure both by itself and after a learned potential has taken the relaxation's first steps. No distortion of lower symmetry was looked for, except any that an order of spins or orbitals brings, so the crystal may be unstable against one.", "The crystal's relaxation moved far from the starting structure.", "Through its 2 As and 4 Br, Hg1 shares edges with 6 Hg, and corners with 8 Hg (Hg–Br–Hg 89 to 166°). Through its 2 As and 3 Br, Hg2 shares edges with 4 Hg, and corners with 8 Hg (Hg–As/Br–Hg 89 to 166°).", "The strongest bonds, judged by their lengths, form chains, and the shortest contact between those is Hg–Br at 3.20 Å.", "The formation energy is relative to solid Hg, grey As and solid Br₂.", "No moments survive from a start with parallel spins.", "The band gap is indirect, from a point near k = (0.14, 0.42, −0.13) to the zone-boundary point k = (0.5, 0, 0.5). The least direct gap lies at a point near k = (0.11, 0.3, −0.48). Here k is in the reciprocal axes of the conventional cell."]}, "run_times": {"relaxation_and_ground_state": ["The learned potential PET-MAD, first guess at the structure, which DFT may not use (7 atoms): 11 s on 4 vCPUs (AMD EPYC).", "r²SCAN+rVV10 single point, 3 runs (7 atoms): from 7 s (36 k-points) to 24 s (48 k-points, spin-polarised) on 4 vCPUs (Intel Xeon), summing to 51 s.", "r²SCAN+rVV10 relaxation, 3 runs (7 atoms): from 15 s (60 k-points, 9 steps) to 23 s (200 k-points, 5 steps) on 16 vCPUs, summing to 59 s.", "r²SCAN+rVV10 relaxation, 2 runs (7 atoms): 26 s (36 k-points, 8 steps) and 76 s (24 k-points, 22 steps) on 4 vCPUs (Intel Xeon).", "r²SCAN+rVV10 single point with band energies (7 atoms, 60 k-points, bands at 180 k-points): 11 s on 16 vCPUs (Intel Xeon).", "r²SCAN+rVV10 single point with band energies, 3 runs (7 atoms, 60 k-points): from 11 s (bands at 15 k-points) to 14 s (bands at 44 k-points) on 4 vCPUs (Intel Xeon), summing to 38 s.", "r²SCAN+rVV10+SOC single point with band energies (7 atoms, 36 k-points, bands at 15 k-points): 12 s on 16 vCPUs (Intel Xeon).", "Together these used 35 vCPU-minutes."]}}